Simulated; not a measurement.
{"formula": "HfNi4As2", "space_group": "P4_2/mnm", "property": "orbital make-up of the electronic states", "method": {"name": "r²SCAN, with Löwdin's projections of the states", "program": "our DFT code", "known_error": "In our tests on 61 crystals, our DFT code and VASP agreed within 0.05 eV on a centre and 1 point on a share nine times in ten, but another choice of orbitals often changes a share by 10 to 60% of itself, and typically moves a centre by 0.1 eV, or by 0.3 for an early metal's d and 0.7 for a metal's p."}, "notes": ["Our DFT code projects the states on free atoms' orbitals, made orthogonal by Löwdin's method, and our own script averages over energy, so counts and shares are approximate.", "A shell's centre is the mean energy of the middle 80% of its filled states, over all its element's atoms, and its marks are the means around their 10% and 90% points. Its count includes its share of the bonds, so a formally empty shell has one too.", "Energies are from the Fermi level, and states are counted down to −12 eV, or −17 for Hf 5d, As 4s and As 4p. A shell may have gaps between its marks, so its centre is a mean and needn't be a level. Weight in a distant band can pull a mark far out, and the centre too.", "Densities of states are of both spins, and are converged to about 5%, except beside narrow peaks and in dips. Those at the Fermi level are averaged over about 0.1 eV, so beside a steep edge they take in its tail.", "The rest of the states lies in shells that aren't named, such as most elements' outer s, or in no orbital, as between the atoms. Most metals' empty p shells aren't projected on, so their neighbours' counts and shares take in part of that weight.", "These states are calculated without spin–orbit coupling, which would split Hf 5d."], "values": {"filled_shells": {"Hf 5d": {"electrons_per_atom": 3.2, "centre_eV": -3.26, "lower_mark_eV": null, "upper_mark_eV": -0.5}, "Ni 3d": {"electrons_per_atom": 8.9, "centre_eV": -2.11, "lower_mark_eV": -4.1, "upper_mark_eV": -0.7}, "As 4s": {"electrons_per_atom": 1.5, "centre_eV": -12.98, "lower_mark_eV": -13.8, "upper_mark_eV": -8.9}, "As 4p": {"electrons_per_atom": 3.8, "centre_eV": -5.39, "lower_mark_eV": -7.4, "upper_mark_eV": -2.0}}, "states_at_the_fermi_level_per_eV_per_atom": 0.84, "mean_states_per_eV_per_atom_in_ranges_from_the_fermi_level": {"−1.5 to 0 eV": 1.28, "−0.3 to 0 eV": 0.72, "0 to 0.3 eV": 0.64, "0 to 1.5 eV": 0.38}, "shares_at_the_fermi_level_percent": {"Ni 3d": 67, "Hf 5d": 16, "As 4p": 11, "As 4s": 1, "the rest": 4}, "states_at_the_fermi_level_per_eV_per_atom_of_its_element": {"Hf 5d": 0.97, "Ni 3d": 1.0, "As 4s": 0.035, "As 4p": 0.33}}, "structure": {"cell": {"a": 7.003, "c": 3.716}, "sites": [["Hf", "2a", 0, 0, 0], ["Ni", "8i", 0.1564, 0.5899, 0], ["As", "4f", 0.2833, 0.2833, 0]], "relaxed_in": "r²SCAN", "starting_structure": "a calculated one from the Materials Project"}, "ground_state": {"method": "r²SCAN", "program": "our DFT code", "energy_above_hull_meV_per_atom": 12, "magnetic_order": "none"}, "notes_on_the_results": {"notes": ["Part of Hf 5d lies far down, among the s bands, which pull its lower mark down to −9.0 eV, so that isn't given as a value.", "Within 1.5 eV of the Fermi level the density of states, per eV and atom and averaged over about 0.1 eV, is highest (2.02) at −1.15 eV. Within 1.5 eV of the Fermi level it is lowest (0.17) at the upper end of that range."]}, "run_times": {"this_property": ["Our DFT code, r²SCAN single point with density of states (14 atoms, 250 k-points, 1,800-point k-mesh for the density of states): 32 s on 16 vCPUs (AMD EPYC)."]}}